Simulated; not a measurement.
{"formula": "Na2S4O6·2H2O", "space_group": "C2", "property": "point defect", "of": {"defect": "O vacancy", "site": ["O", "4c", 0.0892, 0.5271, 0.8836]}, "method": {"name": "r²SCAN supercell at one k-point, searched from several starting structures in PBEsol, corrected for its size, and set against HSE06's band edges", "program": "VASP 6.6.1, with our DFT code for the band edges and the permittivity, and pydefect 0.10.1 for the correction", "known_error": "Seven anion vacancies' levels were 0.6 eV from measured ones on average; formation energies were 0.5 eV off for Schottky and Frenkel pairs, nearly all in halides, and a like calculation of neutral oxygen vacancies was 0.8 eV off."}, "notes": ["Only the nearest neighbours are listed, so longer bonds may be left out.", "The remaining notes are on the crystal's structure and ground state.", "The gap in r²SCAN is typically 20 to 30% too narrow, by our tests."], "caution": "Some of these results are doubtful; see the notes after them.", "values": {"stable_charges": null, "transition_levels": null, "formation_energy_with_fermi_level_at_valence_band_top_eV": null, "formation_energy_with_fermi_level_in_mid_gap_eV": null}, "structure": {"cell": {"a": 14.514, "b": 6.331, "c": 5.42, "beta": 105.7}, "sites": [["Na", "4c", 0.2278, 0, 0.4784], ["H", "4c", 0.086, 0.6464, 0.258], ["H", "4c", 0.0975, 0.6559, 0.5519], ["S", "4c", 0.0234, 0.085, 0.8414], ["S", "4c", 0.1343, 0.3193, 0.9168], ["O", "4c", 0.0892, 0.5271, 0.8836], ["O", "4c", 0.1245, 0.7058, 0.4171], ["O", "4c", 0.1813, 0.2672, 0.7183], ["O", "4c", 0.193, 0.2801, 0.1767]], "relaxed_in": "r²SCAN", "starting_structure": "a calculated one from the Materials Project"}, "ground_state": {"method": "r²SCAN", "program": "our DFT code", "energy_above_hull_meV_per_atom": 40, "magnetic_order": "none"}, "notes_on_the_results": {"notes": ["Charges from +2 to −2 were calculated, in a supercell of 90 atoms whose images lie 10.6 Å apart. There, at one mean-value k-point, away from Γ, VASP relaxed nine defect structures with PBEsol, and then, with r²SCAN, the best at each charge that the defect held. A relaxation stops, often at its first step in the second functional, once it is predicted to gain under 4 meV more in the first or 8 meV in the second, and that gain is counted. One that runs out of steps may have up to 50 meV left. The size correction (after Kumagai and Oba) uses a static permittivity of 4.0 to 6.0 by axis. Of three sites it is on the one that is lowest at a charge of 0, by 0.24 and 1.17 eV in PBEsol. Its other charges were started only there, and on another site its levels may differ. Of the four sites that O has, only three were calculated.", "The band edges are HSE06's, by our DFT code, 4.9 eV apart. Aligned by the mean electrostatic potential, HSE06's valence-band top lies 0.53 eV below r²SCAN's, and its conduction-band bottom 0.38 eV above r²SCAN's, whose gap is 4.02 eV with the supercell's settings. Unless it is said below, a deep level stays put while those edges move, so its depth changes by that edge's shift.", "The defect's levels aren't settled, since at a charge of +2 and −2 the whole cell rearranged. Started from the same rearrangement, the perfect supercell gains nothing that matters in PBEsol, so the rearrangement is the defect's own, and reaches too far for this cell.", "The study goes on without counting those runs of the defect, so none of the numbers below is settled. That leaves no calculated state at a charge of +2 and −2, though one there may be stable. It may lie far lower, so any formation energy below may be far too high, and any charge beyond those that were calculated is a guess. As the Fermi level rises through the gap, the defect's charge goes from +1 to 0, then −1. (+1/0) lies 0.82 eV above the valence-band top and 4.12 eV below the conduction-band bottom. (0/−1) lies 3.79 eV above the valence-band top and 1.15 eV below the conduction-band bottom.", "At a charge of 0, its nearest S (at first 1.46 Å away) moves about 0.1 Å inwards. At a charge of −1, with one unpaired electron and 86% of the atoms' spin on two S, its nearest S (at first 1.46 Å away) moves about 0.1 Å inwards. At a charge of +1, with one unpaired electron and 81% of the atoms' spin on two S and two O, one H atom nearby moves 1.0 Å away from the site, and then has 1 O at 0.97 Å, while 4 other H atoms move 0.5 to 0.8 Å.", "Formation energy, not settled: 0.44 eV with the Fermi level in mid-gap (−0.37 eV at the valence-band top and −0.70 eV at the conduction-band bottom), with a chemical potential, counted from the element at 0 K, of −1.91 eV for O, in equilibrium with elemental S, solid (H₅O₂)₂(SO₄)·4H₂O from the Materials Project, solid Na₃(HSO₄)(SO₄) from the Materials Project and solid NaHSO₄·H₂O from the Materials Project. By these energies the crystal can't form from H₂ and O₂ at 1000 K and 1 bar (−0.71 eV for H and −1.10 eV for O), so, of the growths that its competing phases allow, the one that needs the least of those gases is taken, whether or not it is the best. Where the energy is below zero, the defect would form until it had moved the Fermi level. These energies put the crystal 40 meV per atom above its competing phases of other formulas, so it is taken as level with them, which narrows the chemical potentials' range or fixes them.", "At a charge of −1 the defect can capture a hole from the valence-band top, which frees 3.79 eV. Its luminescence isn't settled, since its levels aren't, so these numbers are only for information. The atoms then move, by 4.2 amu^½ Å in mass-weighted distance, and give 2.04 eV to phonons, so the emission peaks at 1.75 eV. Of that relaxation, 0.26 eV is the correction for the cell's size, mostly for the ions' polarisation beyond it. The motion and its forces are only those within the cell. By the forces that set off that motion, the phonons' mean energy is 35 meV, and so the Huang–Rhys factor is 58. That makes the band 0.63 eV wide at half its height in the cold, and 0.82 eV at 300 K. The two states' parabolas cross 0.38 eV up, which is the classical barrier to capture without light. Any error in HSE06's gap passes into these energies.", "At a charge of +2 and −2 at least one starting structure didn't settle, or rearranged the whole cell, and is left out.", "These further numbers aren't settled. States at a charge of +2 and −2 aren't counted, since the whole cell rearranged. If they are counted, then by r²SCAN's own states, at +2, +1, 0, −1 and −2, (+2/+1) lies 0.45 eV above the valence-band top, and (0/−2) lies 1.42 eV below the conduction-band bottom."]}, "run_times": {"this_property": ["Our DFT code, r²SCAN single point (18 atoms, 48 k-points): 14 s on 4 vCPUs (AMD EPYC).", "Our DFT code, HSE06 single point with band energies (18 atoms, 30 k-points, bands at 2 k-points): 64 s on 16 vCPUs (AMD EPYC).", "Our DFT code, r²SCAN single point with band energies (18 atoms, 75 k-points, bands at 4 k-points): 13 s on 4 vCPUs (AMD EPYC).", "Our DFT code, r²SCAN DFPT Γ-point phonons, permittivity and Born charges with their ground state (18 atoms, 48 k-points, further k-points of its own for the field's response): 43 s on 16 vCPUs (AMD EPYC).", "pydefect, finite-size charge corrections, 12 runs: 2 to 4 s each on 4 vCPUs, summing to 29 s.", "Its runs, timed or not, include those on the perfect crystal, and any on an element, but not those behind its hull of competing phases."]}}